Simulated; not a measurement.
{"formula": "Ti3TaFe2", "space_group": "P4/mmm", "property": "Bader charges", "method": {"name": "r²SCAN, with Bader's analysis of the density", "program": "our DFT code", "known_error": "In our tests on over 100 crystals, our DFT code's and VASP's mean charges of an element differed by 0.01 e in the median, and by about 0.3 e at most, in perchlorates, where our DFT code's match a calculation with all the electrons."}, "notes": ["Sites are numbered by element in the order of the structure's list, and are given only where an element's atoms differ by 0.05 e or more.", "A Bader charge is not an oxidation state: in a salt it's usually smaller, and in an alloy it also counts how the atoms share the space.", "Our own script averages the atoms' charges, and gives any maximum of the density on a bond between two like atoms of a non-metal or metalloid to those atoms.", "Electrons between the atoms, as in an electride, count as an atom's unless the density has a maximum there.", "The values leave out spin–orbit coupling.", "The remaining notes are on the crystal's structure and ground state.", "r²SCAN puts the magnetic metals Cr, Fe and Co too low in energy beside many of their compounds, so one that has been made can seem unstable, most of all where that element is among its competing phases.", "r²SCAN can give a metal moments that are too large, or that the real one lacks, and can choose the wrong order."], "caution": "The crystal's structure or ground state is in some doubt; see the notes after the results.", "structure": {"cell": {"a": 2.983, "c": 9.797}, "sites": [["Ti", "1a", 0, 0, 0], ["Ti", "2g", 0, 0, 0.2973], ["Ta", "1d", 0.5, 0.5, 0.5], ["Fe", "2h", 0.5, 0.5, 0.152]], "relaxed_in": "r²SCAN", "starting_structure": "a calculated one from the Alexandria database"}, "values": {"mean_charges_e": {"Ti": 1.16, "Ta": -0.78, "Fe": -1.36}, "charges_of_unlike_sites_e": {"Ti1": 1.26, "Ti2": 1.12}, "mean_basin_volumes_Å3": {"Ti": 10.3, "Ta": 22.5, "Fe": 16.9}}, "ground_state": {"method": "r²SCAN", "program": "our DFT code", "energy_above_hull_meV_per_atom": 40, "magnetic_order": "ferrimagnetic", "kind_of_order_is_decided_in_this_method": false}, "notes_on_the_results": {"notes": ["The remaining notes are on the crystal's structure and ground state.", "The magnetic order is undecided, since the lowest states are too close to rank with confidence."]}, "run_times": {"this_property": ["Our DFT code, r²SCAN single point with Bader charges (6 atoms, 972 k-points, spin-polarised): 79 s on 4 vCPUs (AMD EPYC)."]}}